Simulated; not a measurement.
{"formula": "Rb2CaCeO4", "space_group": "P2/m", "property": "Bader charges", "method": {"name": "r²SCAN, with Bader's analysis of the density", "program": "our DFT code", "known_error": "In our tests on over 100 crystals, our DFT code's and VASP's mean charges of an element differed by 0.01 e in the median, and by about 0.3 e at most, in perchlorates, where our DFT code's match a calculation with all the electrons."}, "notes": ["A Bader charge is not an oxidation state: in a salt it's usually smaller, and in an alloy it also counts how the atoms share the space.", "Our own script averages the atoms' charges, and gives any maximum of the density on a bond between two like atoms of a non-metal or metalloid to those atoms.", "The remaining notes are on the crystal's structure and ground state.", "The gap in r²SCAN is typically 20 to 30% too narrow, by our tests."], "structure": {"cell": {"a": 6.07, "b": 3.595, "c": 6.788, "beta": 107.36}, "sites": [["Rb", "1a", 0, 0, 0], ["Rb", "1e", 0.5, 0.5, 0], ["Ca", "1f", 0, 0.5, 0.5], ["Ce", "1g", 0.5, 0, 0.5], ["O", "2m", 0.2483, 0, 0.6757], ["O", "2n", 0.285, 0.5, 0.3197]], "relaxed_in": "r²SCAN", "starting_structure": "a calculated one from the Alexandria database"}, "values": {"mean_charges_e": {"Rb": 0.81, "Ca": 1.56, "Ce": 2.26, "O": -1.36}, "mean_basin_volumes_Å3": {"Rb": 23.7, "Ca": 12.3, "Ce": 16.3, "O": 16.4}}, "ground_state": {"method": "r²SCAN", "program": "our DFT code", "energy_above_hull_meV_per_atom": 0, "magnetic_order": "none"}, "run_times": {"this_property": ["Our DFT code, r²SCAN single point with Bader charges (8 atoms, 270 k-points): 37 s on 4 vCPUs (Intel Xeon)."]}}